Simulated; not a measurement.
{"formula": "Rh3Se2", "space_group": "C2/c", "property": "Bader charges", "method": {"name": "r²SCAN, with Bader's analysis of the density", "program": "our DFT code", "known_error": "In our tests on over 100 crystals, our DFT code's and VASP's mean charges of an element differed by 0.01 e in the median, and by about 0.3 e at most, in perchlorates, where our DFT code's match a calculation with all the electrons."}, "notes": ["Sites are numbered by element in the order of the structure's list, and are given only where an element's atoms differ by 0.05 e or more.", "A Bader charge is not an oxidation state: in a salt it's usually smaller, and in an alloy it also counts how the atoms share the space.", "Our own script averages the atoms' charges, and gives any maximum of the density on a bond between two like atoms of a non-metal or metalloid to those atoms.", "Electrons between the atoms, as in an electride, count as an atom's unless the density has a maximum there."], "values": {"mean_charges_e": {"Rh": 0.08, "Se": -0.12}, "charges_of_unlike_sites_e": {"Rh1": 0.03, "Rh2": 0.1}, "mean_basin_volumes_Å3": {"Rh": 15.5, "Se": 17.1}}, "structure": {"cell": {"a": 11.575, "b": 5.995, "c": 5.168, "beta": 116.13}, "sites": [["Rh", "4e", 0, 0.0157, 0.25], ["Rh", "8f", 0.1133, 0.3879, 0.0941], ["Se", "8f", 0.1532, 0.2269, 0.6666]], "relaxed_in": "r²SCAN", "starting_structure": "a calculated one from the Alexandria database"}, "ground_state": {"method": "r²SCAN", "program": "our DFT code", "energy_above_hull_meV_per_atom": 110, "magnetic_order": "none"}, "run_times": {"this_property": ["Our DFT code, r²SCAN single point with Bader charges (10 atoms, 600 k-points): 11 s on 16 vCPUs (AMD EPYC)."]}}